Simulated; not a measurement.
{"formula": "CsK4CuSb2", "space_group": "R-3m", "property": "band gap", "method": {"name": "HSE06, without phonons or spin–orbit coupling, but for the values that name the coupling", "program": "dft", "known_error": "In our tests on 80 compounds of Cu or Ag, HSE06 missed the measured gap by 0.35 eV on average, and was usually too narrow."}, "notes": ["The change that spin–orbit coupling makes to the gap is from HSE06 made self-consistent with it.", "Coordinates of k are in the reciprocal axes of the conventional cell."], "values": {"band_gap_eV": 1.57, "gap_type": "indirect", "valence_top_at": "zone-boundary point k = (0, 0, 1.5)", "conduction_bottom_at": "Γ", "least_direct_gap_eV": 1.96, "least_direct_gap_at": "Γ", "band_gap_with_spin_orbit_eV": 1.4, "least_direct_gap_with_spin_orbit_eV": 1.82}, "structure": {"cell": {"a": 5.956, "c": 28.377}, "sites": [["Cs", "3a", 0, 0, 0], ["K", "6c", 0, 0, 0.1374], ["K", "6c", 0, 0, 0.2821], ["Cu", "3b", 0, 0, 0.5], ["Sb", "6c", 0, 0, 0.4131]], "relaxed_in": "r²SCAN+rVV10", "starting_structure": "a calculated one from the Open Quantum Materials Database"}, "ground_state": {"method": "r²SCAN+rVV10", "program": "dft", "energy_above_hull_meV_per_atom": 10, "band_gap_eV": 1.4, "band_gap_with_spin_orbit_eV": 1.25, "magnetic_order": "none"}, "run_times": {"this_property": ["HSE06 single point with band energies, 2 runs (8 atoms): 12 s (16 k-points, bands at 1 k-point) and 24 s (64 k-points, bands at 3 k-points) on 16 vCPUs (Intel Xeon).", "HSE06+SOC single point with band energies (8 atoms, 16 k-points, bands at 1 k-point): 54 s on 16 vCPUs (Intel Xeon).", "Together these used 24 vCPU-minutes."]}}